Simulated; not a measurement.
{"formula": "KPb2Cl5", "space_group": "P2_1/c", "property": "the gap in a hybrid made for molecules, with unscreened exchange at long range", "method": {"name": "a long-range corrected hybrid, starting from the crystal as relaxed in r²SCAN+rVV10", "program": "dft", "settings": {"hybrid": "LC-wPBE"}, "run_in": "LC-ωPBE", "as_run": ["The DFT code calculated the crystal as relaxed in r²SCAN+rVV10, with no atom moved, in LC-ωPBE, which has no exact exchange at short range and 100% at long range, on PBE."], "in_general": "CAM-B3LYP (Yanai et al., 2004) and LC-ωPBE (Vydrov and Scuseria, 2006) lack a crystal's screening. Spin–orbit coupling and zero-point motion are left out. Allowing for those, in our tests CAM-B3LYP's gaps were 1 to 3 eV too wide in semiconductors and main-group oxides, and LC-ωPBE's 4 to 5, reaching 5 and 7 with partly filled d shells. CAM-B3LYP was within about 1 eV in alkali halides and alkaline-earth fluorides. The DFT code gives the levels and the moments. Our own scripts find the band edges, taking levels between the k-mesh's points from a like hybrid of shorter range.", "caveats": ["Spin–orbit coupling, which is left out, may narrow this gap. In our tests on 186 insulators with lead, pooled over methods from PBE and r²SCAN to hybrids and G₀W₀, it took 0.3 eV off the gap in the median, and up to 1.4."]}, "notes": ["The DFT code calculated the crystal as relaxed in r²SCAN+rVV10, with no atom moved, in LC-ωPBE, which has no exact exchange at short range and 100% at long range, on PBE."], "structure": {"cell": {"a": 8.81, "b": 7.871, "c": 12.409, "beta": 89.98}, "sites": [["K", "4e", 0.0088, 0.0513, 0.3302], ["Pb", "4e", 0.2449, 0.5689, 0.4931], ["Pb", "4e", 0.5065, 0.0124, 0.3248], ["Cl", "4e", 0.0422, 0.1786, 0.0843], ["Cl", "4e", 0.2638, 0.6891, 0.7222], ["Cl", "4e", 0.2702, 0.156, 0.8113], ["Cl", "4e", 0.2747, 0.5386, 0.9988], ["Cl", "4e", 0.4571, 0.1671, 0.0978]], "relaxed_in": "r²SCAN+rVV10", "starting_structure": "a measured one from the Crystallography Open Database"}, "values": {"band_gap_by_LC-ωPBE_in_eV": 9.45}, "notes_on_the_results": {"notes": ["Band gap (LC-ωPBE): 9.45 eV, indirect, from Γ to a point near k = (0.06, 0.39, 0.33). The least direct gap is 9.60 eV, at a point near k = (0.12, 0.21, 0.14). Spin–orbit coupling, which is left out, may narrow this gap. In our tests on 186 insulators with lead, pooled over methods from PBE and r²SCAN to hybrids and G₀W₀, it took 0.3 eV off the gap in the median, and up to 1.4. r²SCAN+rVV10's own gap is 4.03 eV, and its least direct gap is 4.16 eV. Here k is in the reciprocal axes of the conventional cell."]}, "run_times": {"this_calculation": ["LC-ωPBE single point (32 atoms, 8 k-points): 3.3 min on 32 vCPUs (AMD EPYC).", "The DFT code, double-range-separated hybrid single point with band energies (32 atoms, 8 k-points, bands at 6 k-points): 5.4 min on 32 vCPUs (Intel Xeon).", "Together these used 4.6 vCPU-hours."]}}